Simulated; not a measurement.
{"formula": "FrAuSn2", "space_group": "Cmcm", "property": "optical response and colour of a metal", "method": {"name": "r²SCAN", "program": "dft", "known_error": "In our tests on 21 metals, its reflectance near 633 nm missed the measured one by 4 percentage points in the median, but by 19 to 28 in copper, TiN and AuAl₂, and in an earlier test by 38 in VN."}, "notes": ["The spectrum is that of independent particles, without local fields or spin–orbit coupling. The free electrons' damping isn't calculated, but taken as 0.1 eV. The transitions between bands are smeared by 0.1 eV, and their lifetimes, which would smooth peaks and dips, are left out.", "A reflectance is a flat surface's at normal incidence, and the colour is that of its mirror reflection in daylight. They and ε are means over polarisations. The film is free-standing and has that mean ε, and the sunlight is AM1.5G. The sphere is far smaller than the wavelength, and a value for a range is a mean over photon energy. The dip is the lowest clear local minimum from 390 to 750 nm, and its place is only rough.", "r²SCAN puts the filled d bands of Au too high, so any transitions from them begin too low, in a true metal by some tenths of an eV.", "The lowest plasmon is taken as the first energy at which ε₁ rises through zero with an ε₂ under 2, or under 5 if that zero is sharp. The strongest peak of energy loss can lie far higher. Over 8 eV ε₁ often grazes zero, so the plasmon can be many eV wide, and another zero could have counted. Its energy hasn't been tested against measurement.", "The remaining notes are on the crystal's structure and ground state.", "Nearly all the compounds of Fr from which the hull is built are copies of like elements' compounds, so a missing competing phase is likelier than usual."], "values": {"unscreened_plasma_energy_of_free_electrons_eV": 2.93, "least_unscreened_plasma_energy_over_polarisations_eV": 0.69, "polarisation_of_plasmon_and_onset": "along a", "lowest_plasmon_eV": 8.48, "interband_onset_eV": 0.32, "reflectance_percent": {"450 nm": 46, "550 nm": 45, "633 nm": 46, "650 nm": 45}, "permittivity_at_633_nm": {"ε1": 7.1, "ε2": 16}, "dip_in_reflectance": {"wavelength_nm": 490, "reflectance_percent": 42}, "interband_ε2": {"0.5 eV": 8.3, "0.75 eV": 14, "1 eV": 17, "1.25 eV": 11, "1.5 eV": 14, "2 eV": 16, "3 eV": 14, "5 eV": 4.0}, "colour_CIELAB": {"L*": 73, "a*": 2, "b*": 0, "C*": 2}, "sunlight_absorbed_by_an_opaque_piece_percent": 55, "daylight_through_a_10_nm_film_percent": 31, "width_of_hyperbolic_range_eV": 0.35, "absorption_of_a_small_sphere_in_water_um2_per_um3": {"400 to 700 nm": 13, "700 to 1350 nm": 4.5}, "mean_interband_ε2_from_800_to_2500_nm": 13}, "structure": {"cell": {"a": 4.457, "b": 15.31, "c": 8.032}, "sites": [["Fr", "4c", 0, 0.0366, 0.25], ["Au", "4c", 0, 0.7705, 0.25], ["Sn", "8f", 0, 0.323, 0.0552]], "relaxed_in": "r²SCAN", "starting_structure": "a guess, made by putting other elements into another crystal's structure, with its cell estimated from like compounds, by learned potentials and a fit to DFT's volumes"}, "ground_state": {"method": "r²SCAN", "program": "dft", "energy_above_hull_meV_per_atom": 0, "magnetic_order": "none"}, "notes_on_the_results": {"notes": ["The free electrons' plasma energy is 2.93 eV (3.7 along a, 0.7 along b and 3.4 along c). The plasmon is given for light polarised along a, where the crystal conducts best. That polarisation's ε₁ first rises through zero at 0.81 eV, but with an ε₂ of 10 that is too damped to count as a plasmon. The lowest zero that is sharp, or has little loss, is the plasmon at 8.48 eV.", "Up to 8 eV, the mean ε₂ of the transitions between bands has local peaks of 18 at 0.9 eV and 16 at 2.0 eV. For light polarised along a, the ε₂ of the transitions between bands first reaches 1 at 0.32 eV. A clear window, in which it stays under 1 just above the plasmon, is looked for only where the plasmon lies under 5 eV.", "At 633 nm, by axis, ε is 10 + 16i along a, 12 + 7.5i along b and −1.3 + 24i along c. Depending on the polarisation, it reflects 45% along a, 36% along b and 58% along c, a contrast of 22 points.", "The absorption of a small sphere of it in water has no strong, clear peak between 0.5 and 5 eV, but rises to 140 μm² per μm³ by 5 eV. The sphere's plasmon needs ε₁ near −3.5 and a small ε₂.", "From 0.3 eV, the lowest energy that is looked at, to 0.65 eV the crystal is hyperbolic: ε₁ is negative for one polarisation and positive for another, and in both larger in size than ε₂. The loss matters least at 0.41 eV, where ε is −56 + 20i along a, 9.3 + 1.5i along b and −22 + 34i along c. Its upper end is set by the negative ε₁, and just beyond it ε is −9.1 + 9.2i along a."]}, "run_times": {"this_property": ["r²SCAN single point with independent-particle optics (8 atoms, 240 k-points, 73 empty bands, k·p interpolation between the k-points): 51 min on 4 vCPUs (Intel Xeon)."]}}